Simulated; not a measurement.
{"formula": "V3Mo2Fe", "space_group": "P4/mmm", "property": "magnetocrystalline anisotropy and orbital moments", "method": {"name": "r²SCAN with spin–orbit coupling, in the projected form, by second variation, summed by tetrahedra", "program": "dft", "known_error": "On 20 ferromagnetic metals in our tests, given their measured structures and orders, it had the measured easy direction for 16 and the anisotropy constant within a factor of two for 10, but another order can reverse its sign. r²SCAN has no unique form for spins that can tilt. On 60 random magnets with small cells, in the DFT code but with smearing, older PAW data and coarser k-meshes, the spin–orbit part in its multicollinear form, which we trust less, differed from the projected form's by a median of 21%, and had the other sign for 6. In the projected form, second variation came within 10% of self-consistent runs for 56 of the 58 of those that had both."}, "notes": ["The anisotropy is for 0 K, and includes the dipolar energy. We haven't tested the orbital moments against measurements.", "The remaining notes are on the crystal's structure and ground state.", "r²SCAN puts the magnetic metals Cr, Fe and Co too low in energy beside many of their compounds, so one that has been made can seem unstable, most of all where that element is among its competing phases.", "r²SCAN can give a metal moments that are too large, or that the real one lacks, and can choose the wrong order."], "values": {"anisotropy_constant_MJ_per_m3": -0.41, "anisotropy_energy_meV_per_magnetic_atom": -0.071, "easy_plane_at_right_angles_to": "c", "direction_is_clear_of_the_k_point_error": true, "orbital_moments_μB": {"spins along c": {"V2": -0.024, "Fe": 0.046}, "spins along a": {"V2": -0.027, "Fe": 0.05}}}, "structure": {"cell": {"a": 3.038, "c": 8.992}, "sites": [["V", "1a", 0, 0, 0], ["V", "2g", 0, 0, 0.3388], ["Mo", "2h", 0.5, 0.5, 0.1713], ["Fe", "1d", 0.5, 0.5, 0.5]], "relaxed_in": "r²SCAN", "starting_structure": "a calculated one from the Alexandria database"}, "ground_state": {"method": "r²SCAN", "program": "dft", "energy_above_hull_meV_per_atom": 27, "magnetic_order": "antiferromagnetic"}, "notes_on_the_results": {"notes": ["In the calculated order, spins are opposed in all of the Fe–V2 pairs at 2.59 Å and in none of the V2–V2 pairs at 2.90 Å. An element's sites are numbered as they come in the structure. The real crystal's pattern can be another.", "Spin–orbit coupling is added to the collinear state by second variation. In r²SCAN the spin moments within atomic spheres are V2 ±1.04, Mo ±0.28, Fe ±2.49 μB. The magnetic atoms are taken to be those of V2 and Fe.", "The spins lie in the plane at right angles to c. Along c they cost 0.071 meV per magnetic atom more, so K = −0.41 MJ/m³, to within about 0.04 from the k-points and how they are summed.", "In meV per magnetic atom, the energy along a less that along c is made of −0.064 from spin–orbit coupling in second variation with smearing, −0.002 from removing the smearing and −0.005 from the dipolar fields between the atoms (without a sample's shape). Half the change in each element's spin–orbit energy is V −0.003, Mo −0.045, Fe −0.014. That splits what two elements cause together equally between them, and would add up to the first part if second order were exact.", "Orbital moments are means over a site's atoms, projected on orthogonalised (Löwdin) atomic orbitals, in second variation, and positive where parallel to the atom's spin.", "The dipolar part is summed over the spin density of the run without spin–orbit coupling. It leaves out each atom's field on itself, taking an atom to be all the points that lie nearest to it. With touching spheres as the atoms, it would be −0.004 meV per magnetic atom, in place of −0.005.", "In its projected form, r²SCAN sees the spin density only along the direction that is being tested, so a tilt of the spins away from that direction has no exchange field.", "The finest k-mesh has 2,304 points. The directions' energies are summed on it by tetrahedra, which have no smearing but converge more slowly with the k-mesh. The density, the spin and orbital moments and the elements' shares have a Gaussian smearing of 0.1 eV. The PAW data and the cutoff, of 561 eV, are the defaults of the DFT code."]}, "run_times": {"this_property": ["r²SCAN single point (12 atoms, 288 k-points, spin-polarised): 64 s on 4 vCPUs (Intel Xeon).", "NumPy and SciPy, dipolar sum over the spin density: 9 s on 4 vCPUs (Intel Xeon).", "r²SCAN single point with force-theorem magnetic anisotropy, continued from the converged state (12 atoms, 288 k-points, 2,304-point k-mesh for the non-self-consistent bands, spin-polarised): 12 min on 4 vCPUs (Intel Xeon).", "Together these used 51 vCPU-minutes."]}}